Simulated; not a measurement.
{"step": "SiH4* → SiH3* + H*", "covered_by": "CH3*, 6 in the cell, or 4.8 a nm²", "face": "tetragonal WSi₂(112)", "about": "Part of a network of reactions for the thermal atomic layer deposition of WSi2 on itself. The slab was cut from the crystal at rev-vdW-DF2's lattice (a = 3.226, c = 7.858 Å), and is 8.4 Å thick, with its lowest 57% of atoms held and Si outermost. In rev-vdW-DF2 it had the lowest surface energy of 19 endings of 9 low-index faces that aren't polar, each in its smallest cell, at chemical potentials midway between those of the film's equilibria with its two neighbouring solids. In rev-vdW-DF2's tests of this slab with Cl, CO and an adatom, a finer k-mesh than the energies' moved an energy of adsorption by up to 0.005 eV (0.3%), a wider cell (where the site was the same) by 0.04 eV (2.4%), and more held layers by 0.09 eV (5.5%), where the percentages are of those energies' mean size. Its outer atoms shift off their symmetric places, in patterns that lie within 0.02 eV a cell of one another. The film is taken to be this form of the crystal, though it may grow in another, or be amorphous.", "method": "Plane-wave PAW DFT in our DFT code. rev-vdW-DF2 made the structures and vibrations, from starts that learned potentials proposed, and r²SCAN+rVV10, optB88-vdW and RPBE are single points on those structures. optB88-vdW is close kin to rev-vdW-DF2, so their agreement shows little. RPBE has no dispersion, so it binds large fragments too weakly, to the slab and to each other. A star marks what is adsorbed. Energies are electronic, with no zero-point energy unless they say so. PET-MAD ran with D3 dispersion. The slab is W24Si60, with its lowest 48 atoms held, in a cell of 1.24 nm² by 25 Å, with a dipole correction. Its k-mesh is 2×2 shifted for structures and 3×3 for energies, which are extrapolated from a Gaussian smearing of 0.2 eV. Each energy had a search for lower electronic states. rev-vdW-DF2's also tested for a magnet, and the other methods have spin only where it found one. In a bond or a structure the slab's atoms are marked (s) and the layer's (l), and z is from the slab's highest atom under the layer alone. Atoms count as bonded within 1.22 times the sum of their covalent radii plus 0.1 Å, and hollows of different stacking aren't told apart. Wavenumbers are with the slab held still, so by the reduced mass the stretch of a bond to one of its atoms is too low, by up to about half where that atom is much the lighter. The layer is held still too, so the stretch of a heavy atom's bond to one of its light atoms can be several times too low. The layer's copies are spectators, and whatever the equation names is added to them. Every structure has that same count, which stay whole on the slab but are arranged anew, and its energy is taken against the layer alone, as its own search arranged it, which needn't be the lowest way. What is added can squeeze the spectators into the rest of a small cell, which can cost more than on a wide face at this coverage. Only a metal atom that is added, bare or in a complex, may bond to spectators, and not if one of its ligands is their like. Any other bond to one counts as another species, and so as another step. Whether such a layer would form, or last at a process's temperature, isn't tested here. Each reactant and product is at its lowest found, in a cell of its own with the whole layer. But SiH4* was sought by landing the free molecule, so a lower form may lie behind a barrier. A path may pass through such a form, and the values still count from the given one.", "the_layer_alone_in_rev-vdW-DF2": {"copies_by_their_bonds": {"C to 1 Si": 6}}, "search": "The learned potential PET-MAD began 18 scans and 40 guesses with the bonds half made, tried tops in 112 further arrangements of the spectators, and refined the lowest. Another search began from a low pose of SiH4* that DFT had relaxed. DFT tried only the lowest few paths, and a lower one may exist. Moves between sites, of the spectators too, are taken to be faster than the step.", "known_errors": ["Against 15 barriers of small molecules on Ru, Rh, Ir and NiAl, derived from measurements (three are those of functionals that match molecular beams, one of them RPBE), the mean absolute error was 0.41 eV (46% of the mean size) in rev-vdW-DF2, 0.50 (55%) in r²SCAN+rVV10, 0.35 (39%) in optB88-vdW and 0.16 (18%) in RPBE. On average rev-vdW-DF2 put the 7 from the gas 0.56 eV (77%) too low, the 5 splittings on the surface 0.29 eV (31%) too low and the 3 recombinations 0.28 eV (22%) too high. In rev-vdW-DF2, 29 differences between them of over 0.2 eV (0.87 on average) were 58% off, and 86% had the right sign. So rev-vdW-DF2 missed our pass mark (0.2 eV and 25%, with differences under 50% off and 85% right in sign). RPBE met it. Trends between faces are barely tested. No measured case had a halogen, a precursor or a large ligand, or was on Mo or a silicide.", "That check is of clean faces. Among spectators only two values were checked, water's binding among O on Ru and CO's barrier to burning among O on Rh (with 0.44 of a layer, against the measured 0.5), and the mean absolute error was 0.18 eV (20% of the mean size) in rev-vdW-DF2, 0.33 (37%) in r²SCAN+rVV10, 0.18 (21%) in optB88-vdW and 0.27 (30%) in RPBE. These are too few for a pass.", "A lower arrangement may exist. A fragment that is no step's reactant has seldom had such a start.", "Of 161 random states and tops on covered faces, a search twice as long from another seed found one lower by over 0.1 eV for 29 (18%), by 1.12 eV at most, and only a higher one for 25. It found one for 1 of the 2 that had none.", "In 14 random cases with no spin in the narrower cells, VASP's r²SCAN+rVV10 gave the saddles' heights over their two ends within 0.008 eV of this program's on average (1.0% of their mean size), and 0.04 eV at worst."], "outcome": "The top is a saddle that was converged on DFT's forces, with a negative curvature along its mode. DFT relaxations from its two sides gave the structures before and after it. Those could stop at 0.05 eV/Å, so either may be a shelf and no true minimum. The saddle's mode hardly changes the reacting Si–H distance, so it's mainly another motion, such as a turn, a slide or an approach to the slab.", "top_above_the_reactants_eV": {"covered": {"rev-vdW-DF2": 0.76, "r²SCAN+rVV10": 0.73, "optB88-vdW": 0.81, "RPBE": 1.35, "range": "0.62 eV, 68% of their mean size (0.08 eV without RPBE)"}, "clean": {"rev-vdW-DF2": 0.45, "r²SCAN+rVV10": 0.38, "optB88-vdW": 0.55, "RPBE": 0.59}}, "top_above_the_free_molecule_eV": {"covered": {"rev-vdW-DF2": 0.58, "r²SCAN+rVV10": 0.55, "optB88-vdW": 0.57, "RPBE": 1.5, "range": "0.95 eV, 119% of their mean size (0.03 eV without RPBE)", "signs": "agree"}, "clean": {"rev-vdW-DF2": 0.22, "r²SCAN+rVV10": 0.15, "optB88-vdW": 0.27, "RPBE": 0.7}}, "top_above_the_products_eV": {"covered": {"rev-vdW-DF2": 1.05, "r²SCAN+rVV10": 1.16, "optB88-vdW": 0.95, "RPBE": 1.02, "range": "0.21 eV, 20% of their mean size (0.21 eV without RPBE)"}, "clean": {"rev-vdW-DF2": 1.62, "r²SCAN+rVV10": 1.74, "optB88-vdW": 1.7, "RPBE": 1.77}}, "reaction_energy_eV": {"covered": {"rev-vdW-DF2": -0.29, "r²SCAN+rVV10": -0.43, "optB88-vdW": -0.14, "RPBE": 0.33, "range": "0.76 eV, 255% of their mean size (0.29 eV without RPBE)", "signs": "differ, but only by RPBE's"}, "clean": {"rev-vdW-DF2": -1.17, "r²SCAN+rVV10": -1.36, "optB88-vdW": -1.15, "RPBE": -1.18}}, "rise_of_the_top_from_the_clean_face_eV": {"rev-vdW-DF2": 0.36, "r²SCAN+rVV10": 0.4, "optB88-vdW": 0.29, "RPBE": 0.81, "range": "0.52 eV, 112% of their mean size (0.11 eV without RPBE)", "signs": "agree"}, "rates": {"about": "By transition-state theory, at kT/h over the highest in free energy of the top and the two sides, with no tunnelling, diffusion or count of equivalent paths. Where two fragments meet, a constant is per site, and is to be multiplied by both coverages. The adsorbate's atoms vibrate harmonically on a rigid slab, with imaginary modes and those under 50 cm⁻¹ raised to that, which understates the entropy of what is loosely bound. They leave out the layer's own vibrations and the entropy of its arrangements.", "°C": [200, 300, 400], "forward": {"rev-vdW-DF2_zero_point_change_to_the_top_eV": 0.01, "rev-vdW-DF2_prefactor_over_the_top_at_300_°C_per_s": "4.1e+10", "log10_rate_constant_per_s": {"rev-vdW-DF2": [2.6, 3.9, 4.9], "r²SCAN+rVV10": [2.9, 4.2, 5.1], "optB88-vdW": [2.0, 3.4, 4.5], "RPBE": [-3.7, -1.3, 0.5], "range": [6.6, 5.5, 4.6], "range_without_RPBE": [0.9, 0.8, 0.6]}}, "backward": {"rev-vdW-DF2_zero_point_change_to_the_top_eV": 0.0, "rev-vdW-DF2_prefactor_over_the_top_at_300_°C_per_s": "8.5e+12", "log10_rate_constant_per_s": {"rev-vdW-DF2": [1.7, 3.7, 5.1], "r²SCAN+rVV10": [0.6, 2.7, 4.3], "optB88-vdW": [2.8, 4.6, 5.9], "RPBE": [2.1, 4.0, 5.3], "range": [2.2, 1.9, 1.6], "range_without_RPBE": [2.2, 1.9, 1.6]}}, "from_the_gas": {"about": "Of an ideal gas that is trapped at every collision, and then either leaves or takes this step, on 15 sites a nm². It assumes a free way to where the path begins, which may be a ready hole in the layer, so the real chance may be orders of magnitude lower.", "collisions_per_site_and_s_at_10_Pa": [14000.0, 13000.0, 12000.0], "log10_chance_per_collision_if_the_way_in_is_free": {"rev-vdW-DF2": [-10.0, -8.7, -7.8], "r²SCAN+rVV10": [-9.6, -8.4, -7.6], "optB88-vdW": [-9.8, -8.6, -7.7], "RPBE": [-19.8, -16.8, -14.7], "range": [10.2, 8.4, 7.1], "range_without_RPBE": [0.4, 0.3, 0.2]}}}, "in_rev-vdW-DF2": {"apart": {"SiH4*": "it lies clear of the slab", "H*": "H to 1 W", "SiH3*": "Si to 1 Si and 1 W"}, "along_the_path": {"before": {"eV_against_the_top_on_the_structures_mesh": -0.76, "parting_Si1–H3_Å": 1.49, "bonded": "it lies clear of the slab"}, "top": {"eV_against_the_top_on_the_structures_mesh": 0.0, "parting_Si1–H3_Å": 1.55, "bonded": "no bond to the slab"}, "after": {"eV_against_the_top_on_the_structures_mesh": -0.61, "parting_Si1–H3_Å": 2.63, "bonded": "Si to 1 Si and 1 W; H to 1 Si and 1 W"}}, "at_the_top": {"bonds_to_the_slab_Å": "none, and the nearest contact is 2.19 Å", "own_bonds_Å": {"Si1–H2": 1.48, "Si1–H3": 1.55, "Si1–H4": 1.48, "Si1–H5": 1.5}, "bader_charge_e": -0.02, "bader_charges_e": {"Si1": 2.57, "H2": -0.65, "H3": -0.63, "H4": -0.65, "H5": -0.65}, "work_function_eV": {"the_layer_alone": 4.12, "with_it": 4.0}, "wavenumbers_cm-1": "104i 121 143 325 377 454 799 806 889 907 937 1675 2110 2203 2220", "to_the_nearest_spectators_Å": ["H4–H(l) 2.09", "H2–H(l) 2.51", "Si1–C(l) 3.16"], "structure_Å": "Si1 0.00 0.00 2.06; H2 0.56 1.37 2.10; H3 0.68 -0.87 0.97; H4 -1.46 0.04 1.80; H5 0.27 -0.67 3.37; H(l) -3.37 0.64 2.39; H(l) 0.02 3.81 2.33; C(l) -1.01 -2.99 1.90"}}, "notes": ["The two faces' tops are bound in unlike ways, so their difference includes a change of path.", "In RPBE the reactant lies above the free molecule at this structure, so barriers and rates from that state mean little there."], "doubts": ["Some of these results are doubtful; see the notes after them."], "notes_on_the_results": {"doubts": ["In rev-vdW-DF2 2 of 3 starts of SiH3* on the clean face didn't stay as they were. The lowest of those became SiH2* + H*, 0.44 eV below the given state, which may be short-lived."]}, "run_times": ["a search for a fragment's layers with the learned potential PET-MAD (156 atoms): 7,983 s on 16 vCPUs (AMD EPYC).", "anneals by molecular dynamics, and relaxations with a learned potential, and not DFT (108 atoms): 103 s on one shared H100.", "relaxations with a learned potential, and not DFT (108 atoms): 1 s on one shared H100.", "rev-vdW-DF2 relaxation of a slab in our DFT code, 2 runs (108 atoms): 88 to 119 s each on 16 vCPUs (AMD EPYC, Intel Xeon).", "rev-vdW-DF2 single point on a slab in our DFT code, with a search for lower electronic states, 3 runs (108 to 113 atoms): 27 to 361 s each on 16 vCPUs (AMD EPYC, Intel Xeon).", "a search for a fragment's poses with the learned potential PET-MAD (89 atoms): 140 s on 16 vCPUs (AMD EPYC).", "a search for a step's saddles with the learned potential PET-MAD, 3 runs (89 to 113 atoms): 1,162 to 2,951 s each on 16 vCPUs (AMD EPYC, Intel Xeon).", "a search for a fragment's poses among spectators with the learned potential PET-MAD (113 atoms): 444 s on 16 vCPUs (AMD EPYC).", "rev-vdW-DF2 search for a saddle and its ends in our DFT code, with the learned potential PET-MAD choosing the steps, 3 runs (113 atoms): 649 to 3,005 s each on 16 vCPUs (Intel Xeon).", "r²SCAN+rVV10 single point on a slab in our DFT code, with a search for lower electronic states, 2 runs (108 to 113 atoms): 164 to 169 s each on 16 vCPUs (AMD EPYC, Intel Xeon).", "optB88-vdW single point on a slab in our DFT code, with a search for lower electronic states, 2 runs (108 to 113 atoms): 63 to 64 s each on 16 vCPUs (AMD EPYC, Intel Xeon).", "RPBE single point on a slab in our DFT code, with a search for lower electronic states, 2 runs (108 to 113 atoms): 45 to 48 s each on 16 vCPUs (AMD EPYC, Intel Xeon).", "rev-vdW-DF2 relaxation of a held top in our DFT code, with the learned potential PET-MAD choosing the steps (113 atoms): 277 s on 16 vCPUs (Intel Xeon).", "rev-vdW-DF2 force constants of an adsorbate by finite differences in our DFT code (113 atoms): 982 s on 16 vCPUs (Intel Xeon)."]}